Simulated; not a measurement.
{"formula": "ScRuSbO6", "space_group": "P4_2nm", "property": "dielectric response", "method": {"name": "r²SCAN finite displacements for the vibrations and the Born charges, by forces and Berry phases, and HSE06 perturbation theory for the electronic permittivity, at 0 K, in its magnetic order", "program": "dft", "known_error": "In our tests of this method on magnetic insulators in which HSE06 gave a value, most of them with a U, the electronic permittivity was typically 5% from the measured one (12 crystals, whose mean errors reached 10%), and the static one typically 7% (15, many measured at room temperature, whose mean errors reached 21%), but no tested crystal had a moment on a 4d or 5d metal."}, "notes": ["Perturbation theory here doesn't take r²SCAN with spin, so the electronic permittivity is HSE06's, on the same structure.", "The indices and the reflectance, at normal incidence, hold well below the gap and above the vibrations, and the polarisability is by Clausius and Mossotti's relation. A single permittivity is a mean over directions, and the single index and the reflectance follow from the mean electronic permittivity. The principal indices are listed lowest first, and the birefringence is their spread.", "Tensors have x along a and y in the plane of a and b, and a Born tensor is that of the atom at its site's listed position, with a row for each direction of the field. An element's sites are numbered in the structure's order.", "The listed frequencies are harmonic, at Γ and transverse, with each degenerate set given once. Stability away from Γ wasn't calculated.", "The static permittivity is for a cell that keeps its shape, so it leaves out any part from a piezoelectric strain.", "The values leave out spin–orbit coupling.", "The remaining notes are on the crystal's structure and ground state.", "The magnetic orders were compared without spin–orbit coupling, which is strong on Ru, and can change which is lowest.", "r²SCAN can choose the wrong magnetic order, or give one to a crystal that really has none."], "caution": "Some of these results are doubtful; see the notes after them.", "values": {"static_permittivity": 17.8, "electronic_permittivity": 5.19, "ionic_permittivity": 12.6, "refractive_index": 2.28, "principal_refractive_indices": [2.22, 2.22, 2.387], "birefringence": 0.167, "reflectance_below_the_gap": 0.152, "electronic_polarisability_Å3_per_formula_unit": 14.3, "static_permittivity_tensor": [[19.3, 0, 0], [0, 19.3, 0], [0, 0, 14.9]], "electronic_permittivity_tensor": [[4.93, 0, 0], [0, 4.93, 0], [0, 0, 5.7]], "born_charges_e": [{"site": "Sc", "mean": 4.48, "tensor": [[4.32, -0.46, 0], [-0.46, 4.32, 0], [0, 0, 4.8]]}, {"site": "Ru", "mean": 4.58, "tensor": [[4.61, -1.63, 0], [-1.63, 4.61, 0], [0, 0, 4.52]]}, {"site": "Sb", "mean": 5.51, "tensor": [[5.46, -0.46, 0], [-0.46, 5.46, 0], [0, 0, 5.61]]}, {"site": "O1", "mean": -2.2, "tensor": [[-2.06, -0.79, -0.52], [-0.79, -2.06, -0.52], [-0.56, -0.56, -2.48]]}, {"site": "O2", "mean": -2.41, "tensor": [[-2.19, -0.87, 0.26], [-0.87, -2.19, 0.26], [0.67, 0.67, -2.86]]}, {"site": "O3", "mean": -2.67, "tensor": [[-2.95, -1.74, -0.2], [-1.74, -2.95, -0.2], [-0.12, -0.12, -2.13]]}], "infrared_active_frequencies_cm-1": [117, 158, 232, 244, 281, 296, 303, 313, 320, 337, 442, 445, 483, 495, 516, 521, 571, 608, 617, 639, 703, 747], "permittivity_that_each_adds": [0.0, 0.35, 3.74, 0.68, 0.68, 0.01, 0.87, 0.04, 0.52, 0.62, 0.73, 2.46, 0.48, 0.42, 0.02, 0.11, 0.01, 0.23, 0.0, 0.62, 0.01, 0.0], "other_optical_frequencies_cm-1": [121, 169, 202, 245, 261, 299, 322, 363, 386, 504, 579, 610, 649, 706, 769], "highest_polar_longitudinal_frequency_cm-1": 792}, "structure": {"cell": {"a": 4.679, "c": 9.415}, "sites": [["Sc", "2a", 0, 0, 0], ["Ru", "2a", 0, 0, 0.3304], ["Sb", "2a", 0, 0, 0.664], ["O", "4c", 0.1866, 0.1866, 0.4956], ["O", "4c", 0.2004, 0.2004, 0.1661], ["O", "4c", 0.2017, 0.2017, 0.8235]], "relaxed_in": "r²SCAN", "starting_structure": "a calculated one from the Alexandria database"}, "ground_state": {"method": "r²SCAN", "program": "dft", "energy_above_hull_meV_per_atom": 39, "magnetic_order": "antiferromagnetic"}, "notes_on_the_results": {"notes": ["Of the 12.6 that the ions add to the mean permittivity, 3.74 comes from the vibration at 232 cm⁻¹ (kinetic energy 59% O and 30% Sc) and 2.46 from that at 445 cm⁻¹ (72% O and 21% Ru). The lowest vibration that adds 0.1 or more is at 158 cm⁻¹ (51% Ru, 37% Sc and 12% O), and adds 0.35. The polar vibrations' mean frequency, weighted by what each adds and taken over inverse squares, is 293 cm⁻¹.", "The lowest optical vibration's kinetic energy is 63% Sb, 17% Sc and 11% O, and the highest one's 100% O.", "Where the gap without exact exchange is narrow or closed, as it is here, HSE06's electronic permittivity can be far off.", "For comparison, the crystal was relaxed again and calculated wholly in PBEsol, with a U of 3.5 eV on Ru. Its volume there is 0.3% smaller. Its gap on the k-mesh is then 1.68 eV. That gives a mean electronic permittivity of 6.25 and a static one of 18.5, with the lowest vibration at 112 cm⁻¹. That relaxation, and any run in PBEsol with phonons or Berry phases, count in this record's times, but not in its values.", "The remaining notes are on the crystal's structure and ground state.", "Without a U, the gap in r²SCAN of a compound with moments on an open d shell can be several times too narrow."]}, "run_times": {"this_property": ["r²SCAN finite-difference Γ-point phonons with their ground state (36 atoms, 75 k-points, spin-polarised): 41 min on 16 vCPUs (Intel Xeon).", "r²SCAN single point with Berry-phase polarisation, 22 runs (36 atoms, 6×6×6 k-mesh, spin-polarised): 83 s to 7.0 min each on 16 vCPUs (Intel Xeon), summing to 82 min.", "HSE06 single point (36 atoms, 32 k-points, spin-polarised): 2.8 min on 16 vCPUs (Intel Xeon).", "HSE06 DFPT permittivity and Born charges with their ground state (36 atoms, 32 k-points, further k-points of its own for the field's response, spin-polarised): 23 min on 32 vCPUs (Intel Xeon).", "PBEsol+U single point, 2 runs (36 atoms, 32 k-points, spin-polarised): 31 to 34 s each on 4 vCPUs (AMD EPYC).", "PBEsol+U single point (36 atoms, 100 k-points, spin-polarised): 20 s on 16 vCPUs (AMD EPYC).", "PBEsol+U search for the lowest filling of the orbitals (36 atoms, 9 k-points, spin-polarised, light settings): 1.9 min on 4 vCPUs (AMD EPYC).", "PBEsol+U relaxation (36 atoms, 32 k-points, spin-polarised, 8 steps): 18 s on 16 vCPUs (AMD EPYC).", "PBEsol+U single point with band energies, 2 runs (36 atoms, 100 k-points, spin-polarised): 39 s (bands at 37 k-points) and 42 s (bands at 41 k-points) on 16 vCPUs (AMD EPYC).", "PBEsol+U DFPT Γ-point phonons, permittivity and Born charges with their ground state (36 atoms, 32 k-points, further k-points of its own for the field's response, spin-polarised): 7.3 min on 16 vCPUs (Intel Xeon).", "Together these used 49 vCPU-hours."]}}